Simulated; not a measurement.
{"material": "amorphous Ge₂As₃Se₅", "defect": "electrons trapped by the film itself, singly and as a closed-shell pair", "method": "These results are calculated by density functional theory, in the hybrid HSE06 unless a key names another functional. The film is modelled by 6 periodic cells, with no surface, which were chosen from 10 for a low energy and a wide gap. First a learned NEP potential quenched them from the melt at about 0.5 K/ps under 0.3 GPa, and the learned PET-MAD-S 1.6 annealed those. r²SCAN then aged each by keeping whichever of over 100 local disturbances lowered it, and r²SCAN+rVV10 relaxed it to zero stress. Plain r²SCAN then relaxed its atoms once more. Each site is one cell, with the deepest trap that was found in it at each charge. A pair can lie elsewhere than a single carrier, or switch several bonds, so U needn't be one trap's. A plane-wave PAW code relaxed each charge at fixed volume and spin, first in r²SCAN (500 eV) from distorted starts and from the neighbouring charges' structures, and then in HSE06 (450 eV) from the best of those, at Γ. Spin–orbit coupling and zero-point motion are left out. Charged cells have Kumagai and Oba's correction, and vertical levels that of Gake et al., both in our own code, with the film's dielectric constants from perturbation theory in r²SCAN, at Γ in one to three of its cells.", "known_error": "The cell's size and the search weren't tested for this film. In oxides and nitrides each moved a site's level in HSE06 by about 0.2 eV, which is as large as many of these depths. A pair of carriers is seldom located here, and counts as trapped even where it isn't located.", "check_against_measurements": "Only one quantity was checked in a chalcogenide glass. In As₂Se₃, HSE06's U of a trapped electron or hole averaged −0.39 eV, with a standard deviation of 0.31 over 12 values, against −0.72 for native defects from photoconductivity. That has the right sign, but misses our bar of 0.3 eV, and the measured defects needn't be these.", "definitions": "A level is the Fermi level at which two relaxed charges are equal in energy, whatever barrier lies between them. A vertical level keeps the atoms of its first charge, and has no attraction between electron and hole. Each method's edges are its own highest filled and lowest empty levels of the same cell with nothing added. They can be tail states, and they and the film's own traps can lie on the miscoordinated atoms that a fast quench leaves. U is the level at which a charge gains an electron less that at which it loses one. A carrier counts as spread if under about half of it lies in a sphere of 15 atoms' volume. So small a cell can't hold a shallow, hydrogen-like state. A state with no unpaired electron is spin-restricted. Each method has its own state of each charge, which is the lowest that it found, except that one with a spread carrier has to be 0.7 eV lower to count. Charges that weren't tried can be lower, as the film itself can trap further carriers. A bond is any contact within 0.45 Å of the covalent radii's sum that no third atom bridges at over 80°.", "charges_tried": ["0", "−1", "−2"], "sites": 6, "levels": [{"charges": "0/−1", "above_valence_edge_in_hse06_ev": {"mean": 1.27, "standard_deviation": 0.15, "sites": 6}, "below_conduction_edge_in_hse06_ev": {"mean": 0.43, "standard_deviation": 0.15, "sites": 6}, "above_valence_edge_by_site_in_hse06_ev": [1.56, 1.2, 1.22, 1.3, 1.2, 1.16], "above_valence_edge_in_r2scan_ev": {"mean": 0.94, "standard_deviation": 0.15, "sites": 6}}, {"charges": "−1/−2", "above_valence_edge_in_hse06_ev": {"mean": 1.15, "standard_deviation": 0.14, "sites": 6}, "below_conduction_edge_in_hse06_ev": {"mean": 0.55, "standard_deviation": 0.15, "sites": 6}, "above_valence_edge_by_site_in_hse06_ev": [1.37, 1.12, 0.97, 1.26, 1.1, 1.1], "above_valence_edge_in_r2scan_ev": {"mean": 0.88, "standard_deviation": 0.14, "sites": 6}}, {"charges": "0/−2", "above_valence_edge_in_hse06_ev": {"mean": 1.21, "standard_deviation": 0.14, "sites": 6}, "below_conduction_edge_in_hse06_ev": {"mean": 0.49, "standard_deviation": 0.15, "sites": 6}, "above_valence_edge_by_site_in_hse06_ev": [1.47, 1.16, 1.09, 1.28, 1.15, 1.13], "above_valence_edge_in_r2scan_ev": {"mean": 0.91, "standard_deviation": 0.14, "sites": 6}}], "vertical_levels": [{"from_charge": "−1", "to_charge": "0", "above_valence_edge_in_hse06_ev": {"mean": 0.57, "standard_deviation": 0.15, "sites": 6}, "below_conduction_edge_in_hse06_ev": {"mean": 1.13, "standard_deviation": 0.13, "sites": 6}, "above_valence_edge_by_site_in_hse06_ev": [0.87, 0.53, 0.49, 0.61, 0.44, 0.51]}, {"from_charge": "−1", "to_charge": "−2", "above_valence_edge_in_hse06_ev": {"mean": 1.64, "standard_deviation": 0.26, "sites": 6}, "below_conduction_edge_in_hse06_ev": {"mean": 0.07, "standard_deviation": 0.27, "sites": 6}, "above_valence_edge_by_site_in_hse06_ev": [1.86, 1.96, 1.28, 1.65, 1.69, 1.39], "notes_on_hse06": ["At 4 of the 6 sites it lies within the conduction band."]}, {"from_charge": "−2", "to_charge": "−1", "above_valence_edge_in_hse06_ev": {"mean": 0.69, "standard_deviation": 0.12, "sites": 3}, "below_conduction_edge_in_hse06_ev": {"mean": 1.02, "standard_deviation": 0.06, "sites": 3}, "above_valence_edge_by_site_in_hse06_ev": [null, null, 0.69, 0.56, null, 0.81], "notes_on_hse06": ["At 3 of the 6 sites there is no value, as a carrier lay away from the defect, the orbital nearest the gap wasn't the defect's, the changed state wasn't found on it, or a calculation failed. The mean leaves such sites out."]}], "u_by_charge_in_hse06_ev": {"−1": {"mean": -0.12, "standard_deviation": 0.08, "sites": 6}}, "states_in_hse06": [{"charge": "0", "sites_where_it_is_the_lowest_of_the_charges_tried_somewhere_in_the_gap": 6, "sites_by_unpaired_electrons": {"0": 6}}, {"charge": "−1", "sites_by_where_its_carriers_lie": {"bound": 6}, "sites_where_it_is_the_lowest_of_the_charges_tried_somewhere_in_the_gap": 0, "sites_by_unpaired_electrons": {"1": 6}, "sites_by_element_with_most_spin": {"As": 4, "Ge": 2}}, {"charge": "−2", "sites_by_where_its_carriers_lie": {"paired, and not located": 6}, "sites_where_it_is_the_lowest_of_the_charges_tried_somewhere_in_the_gap": 6, "sites_by_unpaired_electrons": {"0": 6}}], "film": {"cells": 6, "atoms_in_a_cell": {"As": 30, "Ge": 20, "Se": 50}, "atoms_of_all_its_cells_by_number_of_bonds_in_r2scan": {"As": {"3": 176, "4": 4}, "Ge": {"2": 2, "3": 13, "4": 105}, "Se": {"1": 3, "2": 285, "3": 12}}, "density_in_r2scan_rvv10_g_per_cm3": 4.45, "static_dielectric_constant_in_r2scan": 9.79, "electronic_dielectric_constant_in_r2scan": 7.62, "gap_in_hse06_ev": 1.71, "gap_in_r2scan_ev": 1.23}, "run_times": ["a batch of r²SCAN relaxations, 93 runs (100 atoms): 39 to 1,463 s each on 16 vCPUs (AMD EPYC, Intel Xeon).", "a batch of HSE06 relaxations, 24 runs (100 atoms): 132 to 4,959 s each on 16 vCPUs (AMD EPYC).", "a batch of HSE06 single points, 6 runs (100 atoms): 220 to 530 s each on 16 vCPUs (AMD EPYC)."]}